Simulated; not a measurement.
{"formula": "Pd2Pt5Zn2", "space_group": "C2/m", "property": "Bader charges", "method": {"name": "r²SCAN, with Bader's analysis of the density", "program": "our DFT code", "known_error": "In our tests on over 100 crystals, our DFT code's and VASP's mean charges of an element differed by 0.01 e in the median, and by about 0.3 e at most, in perchlorates, where our DFT code's match a calculation with all the electrons."}, "notes": ["Sites are numbered by element in the order of the structure's list, and are given only where an element's atoms differ by 0.05 e or more.", "A Bader charge is not an oxidation state: in a salt it's usually smaller, and in an alloy it also counts how the atoms share the space.", "Our own script averages the atoms' charges, and gives any maximum of the density on a bond between two like atoms of a non-metal or metalloid to those atoms.", "Electrons between the atoms, as in an electride, count as an atom's unless the density has a maximum there.", "The values leave out spin–orbit coupling."], "structure": {"cell": {"a": 8.642, "b": 3.921, "c": 8.198, "beta": 106.76}, "sites": [["Pd", "4i", 0.3312, 0, 0.4396], ["Pt", "2a", 0, 0, 0], ["Pt", "4i", 0, 0, 0.6685], ["Pt", "4i", 0.3301, 0, 0.7896], ["Zn", "4i", 0.3401, 0, 0.118]], "relaxed_in": "r²SCAN", "starting_structure": "a calculated one from the Alexandria database"}, "values": {"mean_charges_e": {"Pd": 0.06, "Pt": -0.31, "Zn": 0.73}, "charges_of_unlike_sites_e": {"Pt1": -0.36, "Pt2": -0.24, "Pt3": -0.37}, "mean_basin_volumes_Å3": {"Pd": 14.2, "Pt": 16.9, "Zn": 10.1}}, "ground_state": {"method": "r²SCAN", "program": "our DFT code", "energy_above_hull_meV_per_atom": 30, "magnetic_order": "none"}, "run_times": {"this_property": ["Our DFT code, r²SCAN single point with Bader charges (9 atoms, 675 k-points): 16 s on 16 vCPUs (AMD EPYC)."]}}